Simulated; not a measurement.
{"formula": "Ge(SeO3)2", "space_group": "Pa-3", "property": "point defect", "of": {"defect": "interstitial H"}, "method": {"name": "HSE06 supercell at one k-point, with the atoms held where r²SCAN left them after a search in PBEsol, and corrected for its size", "program": "VASP 6.6.1, with our DFT code for the band gap and the permittivities, and pydefect 0.10.1 for the correction"}, "notes": ["Charges from +1 to −1 were calculated, in a supercell of 72 atoms whose images lie 11.0 Å apart. There, at one mean-value k-point, away from Γ, VASP relaxed nine defect structures with PBEsol, and then, with r²SCAN, the best at each charge that the defect held. A relaxation stops, often at its first step in the second functional, once it is predicted to gain under 4 meV more in the first or 8 meV in the second, and that gain is counted. One that runs out of steps may have up to 50 meV left. The size correction (after Kumagai and Oba) uses a static permittivity of 7.7.", "Only its likeliest places were calculated, so a lower one may have been missed. Only the nearest neighbours are listed, so longer bonds may be left out.", "The remaining notes are on the crystal's structure and ground state.", "The gap in r²SCAN is typically 20 to 30% too narrow, by our tests."], "caution": "Some of these results are doubtful; see the notes after them.", "structure": {"cell": {"a": 7.799}, "sites": [["Ge", "4a", 0, 0, 0], ["Se", "8c", 0.3297, 0.3297, 0.3297], ["O", "24d", 0.0279, 0.7384, 0.4699]], "relaxed_in": "r²SCAN", "starting_structure": "a calculated one from the Materials Project"}, "values": {"host_band_gap_eV": 5.09, "stable_charges": [1, 0, -1], "transition_levels": [{"charges": "+1/0", "above_valence_band_eV": 3.46, "below_conduction_band_eV": 1.63}, {"charges": "0/-1", "above_valence_band_eV": 3.96, "below_conduction_band_eV": 1.13}]}, "ground_state": {"method": "r²SCAN", "program": "our DFT code", "energy_above_hull_meV_per_atom": 5, "magnetic_order": "none"}, "notes_on_the_results": {"notes": ["VASP then ran HSE06 on four of the defect's structures and on the perfect cell, with the atoms held. Those are the states that were stable in r²SCAN or might become so, and the hybrid hasn't tested any other charge. The valence-band top is the perfect cell's highest level, moved by r²SCAN's step from its k-point to the true top, and the gap of 5.1 eV is HSE06's by our DFT code.", "As the Fermi level rises through the gap, the defect's charge goes from +1 to 0, then −1. (+1/0) lies 3.46 eV above the valence-band top and 1.63 eV below the conduction-band bottom. (0/−1) lies 3.96 eV above the valence-band top and 1.13 eV below the conduction-band bottom.", "Counting from the valence-band top, the study from r²SCAN's energies, in the same gap, has (+1/0) at 3.37 eV; (0/−1) at 3.96 eV.", "At a charge of +1, it has 1 O at 0.97 Å. At a charge of 0, with one unpaired electron and 66% of the atoms' spin on one Se, it has 1 O at 0.96 Å. At a charge of −1, it has 1 O at 0.97 Å, and one O atom has moved 0.8 Å off its site.", "In r²SCAN the lowest state at a charge of −1 came from the proton's own structure, and lies 0.96 eV below the best from the other starting structures. From +1 to that state the H stays bonded to O, and one Se–O bond lengthens from 1.82 to 2.94 Å.", "HSE06 often makes so wide a gap too narrow, by a few tenths of an eV or, in the widest, by over 2 eV, so levels may lie further from one edge or both than is given, and one just inside the true gap may be missed.", "The remaining notes are on the crystal's structure and ground state.", "The crystal lies 5 meV per atom above another structure of this formula, one from the Materials Project in space group P2_1/c."], "on_the_method": {"known_error": "This sort of defect wasn't checked systematically, but donors' levels deeper than 0.1 eV were 0.3 eV from measured ones on average, and anion vacancies' 0.5 eV."}}, "run_times": {"this_property": ["Our DFT code, r²SCAN single point (36 atoms, 3×3×3 k-mesh): 11 s on 4 vCPUs (AMD EPYC).", "Our DFT code, HSE06 single point with band energies (36 atoms, 3×3×3 k-mesh, bands at 1 k-point): 56 s on 16 vCPUs (AMD EPYC).", "Our DFT code, r²SCAN single point with band energies (36 atoms, 54 k-points, bands at 4 k-points): 21 s on 4 vCPUs (AMD EPYC).", "Our DFT code, r²SCAN DFPT Γ-point phonons, permittivity and Born charges with their ground state (36 atoms, 3×3×3 k-mesh, further k-points of its own for the field's response): 76 s on 16 vCPUs (AMD EPYC).", "pydefect, finite-size charge corrections, 13 runs: 2 to 3 s each on 4 vCPUs, summing to 32 s.", "Its runs, timed or not, include those on the perfect crystal, and the semilocal search for the defect's structures."]}}